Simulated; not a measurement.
{"formula": "Pt2SeS3", "space_group": "C2/m", "property": "Seebeck coefficient against doping and temperature", "of": {"carriers": "electrons"}, "method": {"name": "Boltzmann equation at a constant relaxation time, on r²SCAN's bands with spin–orbit coupling and without rVV10", "program": "The DFT code and BoltzTraP2 26.3.1", "known_error": "In our tests on 18 doped crystals with gaps under 1 eV in r²SCAN, it missed 76 measured coefficients by 24 μV/K in the median, and nine in ten by under 100. Our checks add no k-points between the lines that a note describes, so a value can occasionally be off by several times what they show, above all where many bands cross near an edge, as in a supercell."}, "notes": ["Each mass is that of one parabolic band with as many electrons and the same conductivity or Seebeck coefficient. Those are of the electrons alone, and count the undoped crystal's own among them.", "The values without an axis are for grains of all orientations side by side. In so low a symmetry the axes are the conductivity's principal ones, which are found anew at each doping and temperature.", "While one sign of carrier conducts, the coefficient depends on how the relaxation time changes with energy, and not on its length. The second set of values has scattering in proportion to the density of states, which in doped crystals missed measurements by more, nearly always falling short, and sometimes had the wrong sign.", "Doping only moves the Fermi level in the static crystal's bands, which is crude at 10²¹ per cm³. Phonon drag and polarons are left out, and whether the crystal can be so doped or so heated isn't calculated."], "caution": "Some of these results are doubtful; see the notes after them.", "structure": {"cell": {"a": 15.162, "b": 3.567, "c": 12.349, "beta": 131.97}, "sites": [["Pt", "4i", 0.2466, 0, 0.121], ["Pt", "4i", 0.2524, 0, 0.625], ["Se", "4i", 0.1252, 0, 0.1906], ["S", "4i", 0.1465, 0, 0.7059], ["S", "4i", 0.3602, 0, 0.5471], ["S", "4i", 0.3606, 0, 0.0514]], "relaxed_in": "r²SCAN+rVV10", "starting_structure": "a calculated one from the Alexandria database"}, "values": {"net_doping_per_cm3": [1e+18, 1e+19, 1e+20, 1e+21], "seebeck_coefficient_microvolt_per_K": {"300 K": [-573, -376, -191, -69], "600 K": [-677, -480, -286, -118], "900 K": [-479, -526, -338, -154]}, "seebeck_coefficient_with_scattering_by_density_of_states_microvolt_per_K": {"300 K": [-523, -326, -140, -37], "600 K": [-610, -413, -220, -68], "900 K": [-522, -462, -271, -97]}, "seebeck_coefficient_by_axis_microvolt_per_K": {"best conducting": {"300 K": [-560, -363, -178, -67], "600 K": [-664, -467, -274, -114], "900 K": [-471, -516, -329, -149]}, "second": {"300 K": [-582, -385, -200, -74], "600 K": [-687, -490, -296, -122], "900 K": [-469, -531, -343, -155]}, "third": {"300 K": [-601, -403, -214, -64], "600 K": [-692, -494, -298, -120], "900 K": [-526, -537, -347, -161]}}, "conductivity_over_relaxation_time_1e18_per_ohm_m_s": {"300 K": [0.043, 0.43, 4.4, 44], "600 K": [0.043, 0.43, 4.3, 42], "900 K": [0.084, 0.42, 4.1, 38]}, "conductivity_over_relaxation_time_by_axis_1e18_per_ohm_m_s": {"best conducting": {"300 K": [0.067, 0.67, 6.4, 55], "600 K": [0.06, 0.6, 5.9, 52], "900 K": [0.11, 0.55, 5.3, 48]}, "second": {"300 K": [0.044, 0.44, 4.6, 53], "600 K": [0.048, 0.48, 4.9, 50], "900 K": [0.098, 0.48, 4.7, 45]}, "third": {"300 K": [0.018, 0.19, 2.0, 25], "600 K": [0.022, 0.22, 2.3, 23], "900 K": [0.044, 0.22, 2.2, 21]}}, "undoped_seebeck_coefficient_microvolt_per_K": {"600 K": -439, "900 K": -321}, "undoped_seebeck_coefficient_with_scattering_by_density_of_states_microvolt_per_K": {"600 K": -693, "900 K": -454}, "undoped_seebeck_coefficient_by_axis_microvolt_per_K": {"best conducting": {"600 K": -483, "900 K": -312}, "second": {"600 K": -376, "900 K": -299}, "third": {"600 K": -467, "900 K": -393}}, "undoped_conductivity_over_relaxation_time_1e18_per_ohm_m_s": {"600 K": 0.0016, "900 K": 0.065}, "undoped_conductivity_over_relaxation_time_by_axis_1e18_per_ohm_m_s": {"best conducting": {"600 K": 0.0021, "900 K": 0.085}, "second": {"600 K": 0.0018, "900 K": 0.077}, "third": {"600 K": 0.00079, "900 K": 0.033}}, "undoped_carriers_of_each_sign_per_cm3": {"600 K": 2.6e+16, "900 K": 1.2e+18}, "fermi_level_above_the_conduction_band_bottom_eV": {"300 K": [-0.11, -0.05, 0.03, 0.18], "600 K": [-0.27, -0.15, -0.02, 0.16], "900 K": [-0.42, -0.28, -0.1, 0.13]}, "conductivity_mass_in_electron_masses": {"300 K": [0.65, 0.65, 0.65, 0.64], "600 K": [0.65, 0.65, 0.65, 0.67], "900 K": [0.69, 0.69, 0.69, 0.74]}, "seebeck_mass_in_electron_masses": {"300 K": [1.9, 1.9, 1.9, 2.4], "600 K": [2.1, 2.1, 2.1, 2.2], "900 K": [2.1, 2.1, 2.1, 2.1]}, "highest_power_factor_over_relaxation_time_1e10_W_per_m_K2_s": {"300 K": 22, "600 K": 60, "900 K": 90}, "doping_at_that_power_factor_per_cm3": {"300 K": 7e+20, "600 K": 7e+20, "900 K": 9e+20}, "seebeck_coefficient_at_that_power_factor_microvolt_per_K": {"300 K": -85, "600 K": -138, "900 K": -162}, "with_a_coefficient_of_at_least_100_microvolt_per_K": {"highest_power_factor_over_relaxation_time_1e10_W_per_m_K2_s": {"300 K": 21}, "doping_at_that_power_factor_per_cm3": {"300 K": 5e+20}, "seebeck_coefficient_at_that_power_factor_microvolt_per_K": {"300 K": -100}}, "gap_of_these_bands_eV": 0.98}, "ground_state": {"method": "r²SCAN+rVV10", "program": "dft", "energy_above_hull_meV_per_atom": 17, "magnetic_order": "none"}, "notes_on_the_results": {"notes": ["The undoped crystal's own electrons and holes change the coefficient by 10 μV/K or more up to 10¹⁸ per cm³ at 900 K, and the second set's often at heavier doping and lower temperature too. Those values hang on the gap, and on giving electrons and holes the same relaxation time. r²SCAN usually makes a gap too narrow.", "The bands have a gap of 0.98 eV, against a gap of 0.98 eV without spin–orbit coupling.", "Within 0.3 eV of their bottom, the conduction bands have minima at a point near k = (0.85, 0.26, −0.5) (2 valleys), at a point near k = (0.01, 0.49, 0) (2 valleys, 0.04 eV higher), at a point near k = (0.2, 0.26, −0.49) (4 valleys, 0.11 eV higher) and at a point near k = (0.54, 0, 0.02) (2 valleys, 0.12 eV higher). Here k is in the reciprocal axes of the conventional cell. Valleys with a barrier of under 15 meV between them count as one. Where two bands cross, the interpolation can make the crossing look like a valley.", "The sums count the calculated bands' states within 1.2 eV of the band edges, with BoltzTraP2's limit on the Fermi function's argument (fd._FD_XMAX) set to 60. For the second set, our script finds the mean squared velocity at each energy in bins of 0.005 meV, on up to eight randomly shifted k-meshes.", "BoltzTraP2 interpolated the bands from 1,666 k-points that symmetry leaves distinct, and misses further points near the edges by about 1 meV. The crystal's lattice planes lie up to 9.2 Å apart, so each k-point near a band edge was put on a line of 16 across the zone, at right angles to those planes. As a check, the sums were repeated with lines of half as many, and with a Fourier series that is smoother from one line to the next, each time with other random shifts. That changes the given tables of Seebeck coefficients and conductivities by 1% or less, with a coefficient's size taken as at least 86 μV/K and at most 500.", "The undoped values hang on the gap, and the coefficient above all on the assumption that electrons and holes have the same relaxation time. At 600 K they hold only for a perfect crystal, since a real one's defects can outnumber so few carriers. At 300 K so few carriers cross the gap that they aren't given.", "The highest power factor is sought among the dopings of 10¹⁷ to 10²¹ per cm³ that give the coefficient the carriers' own sign, and leave the Fermi level within 0.5 eV of the gap. At 300 K its coefficient is under 100 μV/K in size, so the carriers' own conduction of heat would leave a poor thermoelectric.", "The remaining notes are on the crystal's structure and ground state.", "At its size, the gap in r²SCAN+rVV10 is typically 20 to 40% too narrow, by our tests, and can be under half the real one."]}, "run_times": {"this_property": ["r²SCAN single point, 2 runs (12 atoms): 9 s (48 k-points) and 20 s (192 k-points) on 4 vCPUs (AMD EPYC).", "r²SCAN single point with band energies, 2 runs (12 atoms, 48 k-points): 8 s (bands at 91 k-points) and 10 s (bands at 81 k-points) on 16 vCPUs (AMD EPYC).", "r²SCAN single point with band energies, 2 runs (12 atoms, 48 k-points): 11 s (bands at 15 k-points) and 15 s (bands at 45 k-points) on 4 vCPUs (AMD EPYC).", "r²SCAN+SOC single point with band energies, 4 runs (12 atoms, 48 k-points): from 30 s (bands at 60 k-points) to 72 s (bands at 246 k-points) on 16 vCPUs (AMD EPYC), summing to 3.5 min.", "r²SCAN+SOC single point with band energies, 5 runs (12 atoms, 48 k-points): from 56 s (bands at 222 k-points) to 3.0 min (bands at 221 k-points) on 16 vCPUs (Intel Xeon), summing to 10 min.", "BoltzTraP2, band interpolation and Boltzmann transport, 3 runs (12 atoms, 14 bands): from 28 s (1,666 irreducible k-points) to 40 s (1,370 irreducible k-points) on 4 vCPUs (AMD EPYC), summing to 98 s.", "BoltzTraP2, band interpolation and search for valleys (12 atoms, 14 bands, 563 irreducible k-points): 7 s on 4 vCPUs (AMD EPYC).", "Together these used 4.0 vCPU-hours."]}}